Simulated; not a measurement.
{"formula": "LaMn6GaGe5", "space_group": "Amm2", "property": "orbital make-up of the electronic states", "method": {"name": "r²SCAN, with Löwdin's projections of the states", "program": "our DFT code", "known_error": "In our tests on 61 crystals, our DFT code and VASP agreed within 0.05 eV on a centre and 1 point on a share nine times in ten, but another choice of orbitals often changes a share by 10 to 60% of itself, and typically moves a centre by 0.1 eV, or by 0.3 for an early metal's d and 0.7 for a metal's p."}, "notes": ["Our DFT code projects the states on free atoms' orbitals, made orthogonal by Löwdin's method, and our own script averages over energy, so counts and shares are approximate.", "A shell's centre is the mean energy of the middle 80% of its filled states, over all its element's atoms, and its marks are the means around their 10% and 90% points. Its count includes its share of the bonds, so a formally empty shell has one too.", "Energies are from the Fermi level, and states are counted down to −12 eV, or −17 for La 5d, Ga 4s, Ga 4p, Ge 4s and Ge 4p. A shell may have gaps between its marks, so its centre is a mean and needn't be a level. Weight in a distant band can pull a mark far out, and the centre too.", "Densities of states are of both spins, and are converged to about 5%, except beside narrow peaks and in dips. Those at the Fermi level are averaged over about 0.1 eV, so beside a steep edge they take in its tail.", "The rest of the states lies in shells that aren't named, such as most elements' outer s, or in no orbital, as between the atoms. Most metals' empty p shells aren't projected on, so their neighbours' counts and shares take in part of that weight.", "The d shell of La is wide enough to take in part of the neighbours' states, so its weight in the filled states and at the Fermi level can be too high.", "The f shell of La is empty in the free atom, so its count is mixed in from other states, and its weight in the filled states and at the Fermi level depends much on the projection.", "The remaining notes are on the crystal's structure and ground state.", "r²SCAN can give a metal moments that are too large, or that the real one lacks, and can choose the wrong order.", "r²SCAN's large moments on Mn made several metals' volumes over 5% too large in our tests."], "caution": "The crystal's structure or ground state is in some doubt; see the notes after the results.", "structure": {"cell": {"a": 8.263, "b": 5.488, "c": 9.503}, "sites": [["La", "2a", 0, 0, 0], ["Mn", "4c", 0.2593, 0, 0.4984], ["Mn", "8f", 0.2487, 0.2494, 0.2503], ["Ga", "2b", 0.5, 0, 0.6765], ["Ge", "2a", 0, 0, 0.3348], ["Ge", "2a", 0, 0, 0.6621], ["Ge", "2b", 0.5, 0, 0.3227], ["Ge", "4c", 0.3519, 0, 0.0029]], "relaxed_in": "r²SCAN", "starting_structure": "a calculated one, made by putting other elements into a structure from the Materials Project or the Crystallography Open Database and relaxing it with the learned potential PET-OMat"}, "values": {"filled_shells": {"La 5d": {"electrons_per_atom": 2.6, "centre_eV": -3.2, "lower_mark_eV": -8.8, "upper_mark_eV": -0.5}, "La 4f": {"electrons_per_atom": 0.2, "centre_eV": -2.02, "lower_mark_eV": -5.4, "upper_mark_eV": -0.3}, "Mn 3d": {"electrons_per_atom": 5.7, "centre_eV": -2.81, "lower_mark_eV": -4.4, "upper_mark_eV": -0.8}, "Ga 4s": {"electrons_per_atom": 1.4, "centre_eV": -6.5, "lower_mark_eV": -8.9, "upper_mark_eV": -2.7}, "Ga 4p": {"electrons_per_atom": 2.3, "centre_eV": -3.34, "lower_mark_eV": -8.7, "upper_mark_eV": -0.8}, "Ge 4s": {"electrons_per_atom": 1.5, "centre_eV": -8.81, "lower_mark_eV": -10.9, "upper_mark_eV": -4.2}, "Ge 4p": {"electrons_per_atom": 3.0, "centre_eV": -3.23, "lower_mark_eV": -6.9, "upper_mark_eV": -0.9}}, "states_at_the_fermi_level_per_eV_per_atom": 0.35, "mean_states_per_eV_per_atom_in_ranges_from_the_fermi_level": {"−1.5 to 0 eV": 0.58, "−0.3 to 0 eV": 0.56, "0 to 0.3 eV": 0.36, "0 to 1.5 eV": 0.65}, "shares_at_the_fermi_level_percent": {"Mn 3d": 58, "Ge 4p": 20, "La 5d": 9, "Ga 4p": 3, "Ge 4s": 2, "La 4f": 1, "Ga 4s": 1, "the rest": 6}, "states_at_the_fermi_level_per_eV_per_atom_of_its_element": {"La 5d": 0.4, "La 4f": 0.056, "Mn 3d": 0.43, "Ga 4s": 0.04, "Ga 4p": 0.14, "Ge 4s": 0.02, "Ge 4p": 0.18}}, "ground_state": {"method": "r²SCAN", "program": "our DFT code", "energy_above_hull_meV_per_atom": 100, "magnetic_order": "antiferromagnetic"}, "notes_on_the_results": {"notes": ["Within 1.5 eV of the Fermi level the density of states, per eV and atom and averaged over about 0.1 eV, is highest (0.83) at +1.45 eV. Within 1.5 eV of the Fermi level it is lowest (0.33) at +0.05 eV.", "The remaining notes are on the crystal's structure and ground state.", "The crystal's relaxation began in space group P-6m2 with 13 atoms in the primitive cell, and didn't keep that symmetry.", "A non-collinear magnetic order, of which none was calculated, is likely to be lower."]}, "run_times": {"this_property": ["Our DFT code, r²SCAN single point with density of states (26 atoms, 140 k-points, 672-point k-mesh for the density of states, spin-polarised): 11 min on 16 vCPUs (AMD EPYC)."]}}